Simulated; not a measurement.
{"formula": "Ca5Si2O8(CO3)", "space_group": "P2_1/c", "property": "electric field gradients and quadrupole couplings", "method": {"name": "r²SCAN", "program": "dft", "known_error": "In our tests on 74 crystals, 83 quadrupole couplings of various elements lay typically 10% from the measured ones, and within 25% four times in five, though small ones can be far off."}, "notes": ["The gradients are for atoms at rest. Vzz is the tensor's principal value of largest size. A coupling is the size of eQVzz/h, for the isotope's tabulated quadrupole moment Q (Stone, IAEA, INDC(NDS)-0833, 2021). A site's number counts its element's sites in the structure's order.", "The remaining notes are on the crystal's structure and ground state.", "The gap in r²SCAN is typically 20 to 30% too narrow, by our tests."], "caution": "Some of these results are doubtful; see the notes after them.", "structure": {"cell": {"a": 14.145, "b": 6.687, "c": 10.456, "beta": 101.35}, "sites": [["Ca", "4e", 0.0445, 0.0608, 0.2602], ["Ca", "4e", 0.111, 0.7418, 0.0323], ["Ca", "4e", 0.3262, 0.0082, 0.1333], ["Ca", "4e", 0.3308, 0.0086, 0.5458], ["Ca", "4e", 0.4264, 0.6599, 0.3595], ["Si", "4e", 0.1044, 0.2497, 0.0266], ["Si", "4e", 0.4434, 0.223, 0.3666], ["C", "4e", 0.2196, 0.6994, 0.3114], ["O", "4e", 0.0305, 0.1617, 0.8991], ["O", "4e", 0.0337, 0.1523, 0.6162], ["O", "4e", 0.1288, 0.7181, 0.2924], ["O", "4e", 0.1653, 0.0686, 0.1095], ["O", "4e", 0.17, 0.0766, 0.4769], ["O", "4e", 0.2638, 0.6974, 0.2141], ["O", "4e", 0.2703, 0.688, 0.4289], ["O", "4e", 0.3887, 0.1667, 0.7349], ["O", "4e", 0.4031, 0.505, 0.8607], ["O", "4e", 0.418, 0.1641, 0.9948], ["O", "4e", 0.4406, 0.7415, 0.1265]], "relaxed_in": "r²SCAN", "starting_structure": "a measured one from the Crystallography Open Database"}, "values": {"sites": {"Ca1": {"Vzz_1e21_V_per_m2": 3.52, "asymmetry": 0.35, "isotope": "43Ca", "quadrupole_coupling_size_MHz": 3.48, "highest_NQR_line_MHz": 0.736}, "Ca2": {"Vzz_1e21_V_per_m2": 3.99, "asymmetry": 0.49, "isotope": "43Ca", "quadrupole_coupling_size_MHz": 3.94, "highest_NQR_line_MHz": 0.823}, "Ca3": {"Vzz_1e21_V_per_m2": -2.42, "asymmetry": 0.26, "isotope": "43Ca", "quadrupole_coupling_size_MHz": 2.38, "highest_NQR_line_MHz": 0.507}, "Ca4": {"Vzz_1e21_V_per_m2": 3.65, "asymmetry": 0.47, "isotope": "43Ca", "quadrupole_coupling_size_MHz": 3.6, "highest_NQR_line_MHz": 0.754}, "Ca5": {"Vzz_1e21_V_per_m2": 2.66, "asymmetry": 0.36, "isotope": "43Ca", "quadrupole_coupling_size_MHz": 2.62, "highest_NQR_line_MHz": 0.554}, "Si1": {"Vzz_1e21_V_per_m2": -0.78, "asymmetry": 0.9}, "Si2": {"Vzz_1e21_V_per_m2": 0.73, "asymmetry": 0.57}, "C": {"Vzz_1e21_V_per_m2": 3.0, "asymmetry": 0.2}, "O1": {"Vzz_1e21_V_per_m2": 3.66, "asymmetry": 0.43, "Vzz_axis": "towards a neighbouring Si", "isotope": "17O", "quadrupole_coupling_size_MHz": 2.26, "highest_NQR_line_MHz": 0.656}, "O2": {"Vzz_1e21_V_per_m2": 3.6, "asymmetry": 0.52, "Vzz_axis": "towards a neighbouring Si", "isotope": "17O", "quadrupole_coupling_size_MHz": 2.23, "highest_NQR_line_MHz": 0.637}, "O3": {"Vzz_1e21_V_per_m2": -11.3, "asymmetry": 0.99, "isotope": "17O", "quadrupole_coupling_size_MHz": 6.97, "highest_NQR_line_MHz": 1.85}, "O4": {"Vzz_1e21_V_per_m2": 3.67, "asymmetry": 0.24, "Vzz_axis": "towards a neighbouring Si", "isotope": "17O", "quadrupole_coupling_size_MHz": 2.27, "highest_NQR_line_MHz": 0.674}, "O5": {"Vzz_1e21_V_per_m2": 3.55, "asymmetry": 0.23, "Vzz_axis": "towards a neighbouring Si", "isotope": "17O", "quadrupole_coupling_size_MHz": 2.2, "highest_NQR_line_MHz": 0.653}, "O6": {"Vzz_1e21_V_per_m2": 12.3, "asymmetry": 0.74, "Vzz_axis": "towards a neighbouring C", "isotope": "17O", "quadrupole_coupling_size_MHz": 7.64, "highest_NQR_line_MHz": 2.11}, "O7": {"Vzz_1e21_V_per_m2": 12.2, "asymmetry": 0.74, "Vzz_axis": "towards a neighbouring C", "isotope": "17O", "quadrupole_coupling_size_MHz": 7.57, "highest_NQR_line_MHz": 2.09}, "O8": {"Vzz_1e21_V_per_m2": 3.3, "asymmetry": 0.9, "Vzz_axis": "towards a neighbouring Si", "isotope": "17O", "quadrupole_coupling_size_MHz": 2.04, "highest_NQR_line_MHz": 0.549}, "O9": {"Vzz_1e21_V_per_m2": 3.63, "asymmetry": 0.21, "Vzz_axis": "towards a neighbouring Si", "isotope": "17O", "quadrupole_coupling_size_MHz": 2.25, "highest_NQR_line_MHz": 0.668}, "O10": {"Vzz_1e21_V_per_m2": 3.59, "asymmetry": 0.4, "Vzz_axis": "towards a neighbouring Si", "isotope": "17O", "quadrupole_coupling_size_MHz": 2.22, "highest_NQR_line_MHz": 0.648}, "O11": {"Vzz_1e21_V_per_m2": 3.83, "asymmetry": 0.35, "Vzz_axis": "towards a neighbouring Si", "isotope": "17O", "quadrupole_coupling_size_MHz": 2.37, "highest_NQR_line_MHz": 0.695}}}, "ground_state": {"method": "r²SCAN", "program": "dft", "energy_above_hull_meV_per_atom": 0, "magnetic_order": "none"}, "notes_on_the_results": {"notes": ["By Löwdin's projections, O3's p orbital along the axis of Vzz holds 1.80 electrons, and the two across it 1.53 each on average; O6's p orbital along the axis of Vzz holds 1.42 electrons, and the two across it 1.73 each on average; O7's p orbital along the axis of Vzz holds 1.42 electrons, and the two across it 1.73 each on average. These counts move charge from anions to cations, so they compare only between sites with like neighbours, and to about 0.03 electron. In our tests such counts followed large changes of a gradient, but not always those of about 10%.", "Where the asymmetry is near 1, Vzz's sign and axis say little."]}, "run_times": {"this_property": ["r²SCAN single point with electric field gradients (76 atoms, 50 k-points): 34 s on 16 vCPUs (AMD EPYC).", "r²SCAN single point (76 atoms, 50 k-points): 69 s on 16 vCPUs (AMD EPYC).", "Together these used 27 vCPU-minutes."]}}